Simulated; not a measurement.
{"formula": "Au6InAl", "space_group": "C2/m", "property": "Mössbauer parameters", "of": {"nucleus": "197Au"}, "method": {"name": "r²SCAN", "program": "dft", "known_error": "Those of linear gold(I) were 11 to 38% too small, and those of square-planar gold(III) up to 1.9 mm/s off, most of all where the measured one is near zero."}, "notes": ["Spin–orbit coupling is left out, which can move the gradients at and beside Au and In. In our tests it moved some heavy elements' by next to nothing, and Bi's in Bi₂Se₃ by over half.", "Where the asymmetry is near 1, the signs and Vzz's axis say little."], "values": {"sites": {"Au1": {"isomer_shift_mm_per_s": null, "quadrupole_splitting_mm_per_s": -1.08, "Vzz_1e21_V_per_m2": -9.11, "asymmetry": 0.85, "Vzz_axis": "at 48° to its shortest bond (to Al)"}, "Au2": {"isomer_shift_mm_per_s": null, "quadrupole_splitting_mm_per_s": -1.74, "Vzz_1e21_V_per_m2": -14.5, "asymmetry": 0.9, "Vzz_axis": "towards a neighbouring Au"}}}, "structure": {"cell": {"a": 7.267, "b": 7.162, "c": 6.49, "beta": 120.68}, "sites": [["Au", "4i", 0.2224, 0, 0.5269], ["Au", "8j", 0.1035, 0.2812, 0.7552], ["In", "2a", 0, 0, 0], ["Al", "2b", 0, 0.5, 0]], "relaxed_in": "r²SCAN", "starting_structure": "a calculated one from the Alexandria database"}, "ground_state": {"method": "r²SCAN", "program": "dft", "energy_above_hull_meV_per_atom": 49, "magnetic_order": "none"}, "notes_on_the_results": {"notes": ["The parameters are for atoms at rest. Velocities are for the γ ray of 77.3 keV. The splitting has the sign of eQVzz, for the ground level's tabulated quadrupole moment Q of +547 mb (Stone, IAEA, INDC(NDS)-0833, 2021). A site's number counts its element's sites in the structure's order.", "At Au1 the isomer shift comes out as +0.44 mm/s.", "At Au2 the isomer shift comes out as +1.67 mm/s.", "By Löwdin's projections in the DFT code, Au1's d orbitals hold 9.74 electrons, and dxy + dx²−y² − (dxz + dyz)/2 − dz² is +0.01, with z along the axis of Vzz; Au2's d orbitals hold 9.69 electrons, and dxy + dx²−y² − (dxz + dyz)/2 − dz² is −0.01, with z along the axis of Vzz. These counts move charge from anions to cations, so they compare only between sites with like neighbours, and to about 0.03 electron. A positive imbalance makes Vzz more positive, but uneven p orbitals, which aren't counted, often outweigh it.", "The isomer shift is against a source in Pt, from the density at the nucleus by a straight line that is fitted to the measured shifts of 12 sites. It misses those by nearly a fifth of their range, so the shift isn't given as a value."]}, "run_times": {"this_property": ["r²SCAN single point with electric field gradients (8 atoms, 2,880 k-points): 33 s on 16 vCPUs (Intel Xeon).", "r²SCAN single point with electric field gradients on a coarser k-mesh as a check (8 atoms, 1,350 k-points): 46 s on 4 vCPUs (Intel Xeon).", "r²SCAN single point (8 atoms, 600 k-points): 9 s on 16 vCPUs (AMD EPYC).", "Together these used 14 vCPU-minutes."]}}